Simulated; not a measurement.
{"formula": "ZrPdZn11", "space_group": "C2/m", "property": "orbital make-up of the electronic states", "method": {"name": "r²SCAN, with Löwdin's projections of the states", "program": "our DFT code", "known_error": "In our tests on 61 crystals, our DFT code and VASP agreed within 0.05 eV on a centre and 1 point on a share nine times in ten, but another choice of orbitals often changes a share by 10 to 60% of itself, and typically moves a centre by 0.1 eV, or by 0.3 for an early metal's d and 0.7 for a metal's p."}, "notes": ["Our DFT code projects the states on free atoms' orbitals, made orthogonal by Löwdin's method, and our own script averages over energy, so counts and shares are approximate.", "A shell's centre is the mean energy of the middle 80% of its filled states, over all its element's atoms, and its marks are the means around their 10% and 90% points. Its count includes its share of the bonds, so a formally empty shell has one too.", "In our tests against measurement (in arXiv:1505.05245 and arXiv:2007.11150), r²SCAN put the d states of Zn and Cd 1.6 to 3.2 eV too high.", "Energies are from the Fermi level, and states are counted down to −12 eV, or −17 for Zr 4d and Zn 3d. A shell may have gaps between its marks, so its centre is a mean and needn't be a level. Weight in a distant band can pull a mark far out, and the centre too.", "Densities of states are of both spins, and are converged to about 5%, except beside narrow peaks and in dips. Those at the Fermi level are averaged over about 0.1 eV, so beside a steep edge they take in its tail."], "caution": "Some of these results are doubtful; see the notes after them.", "structure": {"cell": {"a": 5.072, "b": 12.254, "c": 6.648, "beta": 112.22}, "sites": [["Zr", "2a", 0, 0, 0], ["Pd", "2c", 0, 0, 0.5], ["Zn", "2d", 0, 0.5, 0.5], ["Zn", "4e", 0.25, 0.25, 0], ["Zn", "8j", 0.1017, 0.3938, 0.2106], ["Zn", "8j", 0.1683, 0.175, 0.3506]], "relaxed_in": "r²SCAN", "starting_structure": "a calculated one from the Alexandria database"}, "values": {"filled_shells": {"Zr 4d": {"electrons_per_atom": 3.8, "centre_eV": -1.75, "lower_mark_eV": -5.9, "upper_mark_eV": -0.3}, "Pd 4d": {"electrons_per_atom": 9.6, "centre_eV": -3.64, "lower_mark_eV": -5.8, "upper_mark_eV": -2.1}, "Zn 3d": {"electrons_per_atom": 10.0, "centre_eV": -7.7, "lower_mark_eV": -8.5, "upper_mark_eV": -7.1}}, "states_at_the_fermi_level_per_eV_per_atom": 0.26, "mean_states_per_eV_per_atom_in_ranges_from_the_fermi_level": {"−1.5 to 0 eV": 0.38, "−0.3 to 0 eV": 0.34, "0 to 0.3 eV": 0.22, "0 to 1.5 eV": 0.23}, "shares_at_the_fermi_level_percent": {"Zr 4d": 32, "Pd 4d": 5, "Zn 3d": 2, "the rest": 61}, "states_at_the_fermi_level_per_eV_per_atom_of_its_element": {"Zr 4d": 1.06, "Pd 4d": 0.17, "Zn 3d": 0.007}}, "ground_state": {"method": "r²SCAN", "program": "our DFT code", "energy_above_hull_meV_per_atom": 21, "magnetic_order": "none"}, "notes_on_the_results": {"notes": ["Within 1.5 eV of the Fermi level the density of states, per eV and atom and averaged over about 0.1 eV, is highest (0.42) at −0.85 eV. Within 1.5 eV of the Fermi level it is lowest (0.17) at +1.30 eV.", "The rest of the states lies in shells that aren't named, such as most elements' outer s, or in no orbital, as between the atoms. At the Fermi level it is so large that the named shells are a poor description. Most metals' empty p shells aren't projected on, so their neighbours' counts and shares take in part of that weight."]}, "run_times": {"this_property": ["Our DFT code, r²SCAN single point with density of states (13 atoms, 384 k-points, 2,475-point k-mesh for the density of states): 66 s on 16 vCPUs (AMD EPYC)."]}}